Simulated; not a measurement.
{"formula": "MoAl3", "space_group": "C2/m", "property": "optical response and colour of a metal", "method": {"name": "r²SCAN", "program": "our DFT code", "known_error": "In our tests on 21 metals, its reflectance near 633 nm missed the measured one by 4 percentage points in the median, but by 19 to 28 in copper, TiN and AuAl₂, and in an earlier test by 38 in VN."}, "notes": ["The spectrum is that of independent particles, without local fields or spin–orbit coupling. The free electrons' damping isn't calculated, but taken as 0.1 eV. The transitions between bands are smeared by 0.1 eV, and their lifetimes, which would smooth peaks and dips, are left out.", "A reflectance is a flat surface's at normal incidence, and the colour is that of its mirror reflection in daylight. They and ε are means over polarisations. The film is free-standing and has that mean ε, and the sunlight is AM1.5G. The sphere is far smaller than the wavelength, and a value for a range is a mean over photon energy.", "The remaining notes are on the crystal's structure and ground state.", "A measured crystal that otherwise matches it is reported with a distortion to a lower symmetry, which the calculated one lacks."], "caution": "Some of these results are doubtful; see the notes after them.", "values": {"unscreened_plasma_energy_of_free_electrons_eV": null, "polarisation_of_plasmon_and_onset": "none, as they are those of the mean ε", "lowest_plasmon_eV": null, "interband_onset_eV": null, "reflectance_percent": {"450 nm": 52, "550 nm": 51, "633 nm": 50, "650 nm": 50}, "permittivity_at_633_nm": {"ε1": 22, "ε2": 20}, "interband_ε2": {"0.5 eV": 5.2, "0.75 eV": 9.2, "1 eV": 14, "1.25 eV": 14, "1.5 eV": 17, "2 eV": 20, "3 eV": 23, "5 eV": 17}, "colour_CIELAB": {"L*": 77, "a*": -1, "b*": -1, "C*": 1}, "sunlight_absorbed_by_an_opaque_piece_percent": 50, "daylight_through_a_10_nm_film_percent": 18, "width_of_hyperbolic_range_eV": 0.0, "absorption_of_a_small_sphere_in_water_um2_per_um3": {"400 to 700 nm": 6.3, "700 to 1350 nm": 2.0}, "mean_interband_ε2_from_800_to_2500_nm": 12}, "structure": {"cell": {"a": 16.374, "b": 3.585, "c": 8.345, "beta": 102.07}, "sites": [["Mo", "4i", 0.0734, 0, 0.1788], ["Mo", "4i", 0.3048, 0, 0.272], ["Al", "4i", 0.0655, 0, 0.6776], ["Al", "4i", 0.1875, 0, 0.9698], ["Al", "4i", 0.1889, 0, 0.4798], ["Al", "4i", 0.3124, 0, 0.7795], ["Al", "4i", 0.4343, 0, 0.5798], ["Al", "4i", 0.4401, 0, 0.0842]], "relaxed_in": "r²SCAN", "starting_structure": "a calculated one from the Alexandria database"}, "ground_state": {"method": "r²SCAN", "program": "our DFT code", "energy_above_hull_meV_per_atom": 0, "magnetic_order": "none"}, "notes_on_the_results": {"notes": ["In this method it is a semimetal, whose few free carriers depend on how the Fermi level is smeared. Their plasma energy comes out about 0.5 eV (0.6 at 49° from a, 0.5 at 37° from c and 0.4 along b), which is too rough to count as a value, and the plasmon gets none either.", "Up to 8 eV, the mean ε₂ of the transitions between bands has a local peak of 25 at 3.7 eV. It is already over 1 at 0.3 eV, the lowest energy that is looked at, so no onset is given.", "At 633 nm, depending on the polarisation, the reflectance runs from 47 to 55%, a contrast of 8 points.", "The absorption of a small sphere of it in water has no strong, clear peak between 0.5 and 5 eV, but rises to 30 μm² per μm³ by 5 eV. The sphere's plasmon needs ε₁ near −3.5 and a small ε₂.", "From 4.09 eV to 4.91 eV, ε₁ is negative for one polarisation and positive for another. But to count as hyperbolic it has to be larger in size than ε₂ in both, and no such range is 0.05 eV wide. Within that stretch it comes nearest at 4.24 eV, where ε is −2.1 + 22i at 40° from a and 1.3 + 22i along b.", "The remaining notes are on the crystal's structure and ground state.", "An estimate puts this formula's other structure higher. It rests on a stored DFT result in VASP's r²SCAN, shifted by a fit to the scale of our DFT code's r²SCAN. Only the shift depends on a structure that a learned potential relaxed.", "The ground state's bands, in r²SCAN, touch or overlap only slightly, and that functional can close a real gap."]}, "run_times": {"this_property": ["Our DFT code, r²SCAN single point with independent-particle optics (16 atoms, 288 k-points, 144-point k-mesh for the optics, 140 bands, k·p interpolation between the k-points): 44 s on 16 vCPUs (AMD EPYC)."]}}